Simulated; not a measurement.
{"fragment": "SiBr2Cl", "formula": "SiBr2Cl", "face": "Mo₅Si₃(110)", "about": "Part of a network of reactions for the thermal atomic layer deposition of Mo5Si3 on itself. The slab was cut from the crystal at rev-vdW-DF2's lattice (a = 9.661, c = 4.905 Å), and is 6.8 Å thick, with its lowest 39% of atoms held and Si outermost. In rev-vdW-DF2 it had the lowest surface energy of 18 endings of 3 low-index faces that aren't polar, each in its smallest cell, at chemical potentials midway between those of the film's equilibria with its two neighbouring solids. In rev-vdW-DF2's tests of this slab with Cl, CO and an adatom, a finer k-mesh than the energies' moved an energy of adsorption by up to 0.01 eV (0.7%), a wider cell (where the site was the same) by 0.010 eV (0.5%), and more held layers by 0.11 eV (5.8%), where the percentages are of those energies' mean size.", "method": "Plane-wave PAW DFT. rev-vdW-DF2 made the structures and vibrations, from starts that learned potentials proposed, and r²SCAN+rVV10, optB88-vdW and RPBE are single points on those structures. optB88-vdW is close kin to rev-vdW-DF2, so their agreement shows little, and RPBE has no dispersion, so it binds large fragments too weakly. A star marks what is adsorbed. Each fragment is alone in its cell on a clean face, where a film that grows is crowded and rough. Energies are electronic, with no zero-point energy unless they say so. The slab is Mo30Si24, with its lowest 21 atoms held, in a cell of 1.01 nm² by 22.5 Å, with a dipole correction. Its k-mesh is 2×2 shifted for structures and 3×3 for energies, which are extrapolated from a Gaussian smearing of 0.2 eV. Each energy had a search for lower electronic states. rev-vdW-DF2's also tested for a magnet, and the other methods have spin only where it found one. Free molecules and solids were relaxed in rev-vdW-DF2 too, in cells and meshes of their own, and each method has one cutoff for them and the slab. Atoms count as bonded within 1.22 times the sum of their covalent radii plus 0.1 Å, and hollows of different stacking aren't told apart. Wavenumbers are with the slab held still, so by the reduced mass the stretch of a bond to one of its atoms is too low, by up to about half where that atom is much the lighter.", "search": "The learned potential PET-MAD relaxed 112 starts, which were made by docking it at random sites. It then tried 64 changes to the lowest. Another learned potential relaxed 144 more starts. DFT relaxed 5 of the proposed structures.", "known_errors": ["Against 9 binding energies of H, O and small molecules on Ru, Rh and Ir, derived from measurements, the mean absolute error was 0.33 eV (29% of the mean size) in rev-vdW-DF2, 0.49 (43%) in r²SCAN+rVV10, 0.33 (29%) in optB88-vdW and 0.29 (25%) in RPBE. In rev-vdW-DF2, all of them were too strong. RPBE's error is mostly that of NH₃ and two alkanes, which it binds too weakly or not at all. In rev-vdW-DF2, 7 differences between them of over 0.2 eV (0.61 on average) were 25% off, and 100% had the right sign. So rev-vdW-DF2 missed our pass mark (0.2 eV and 25%, with differences under 50% off and 85% right in sign). Trends between faces are barely tested. No measured case had a halogen, a precursor or a large ligand, or was on Mo or a compound.", "A random 75 early fragments were searched again, about three times as hard and from another seed. In rev-vdW-DF2 that found a state over 0.1 eV lower (3% of a mean formation energy) in 6 of them, by at most 0.8 eV. The larger ones among them had had about 50 to 65 starts on PET-MAD, where later ones have 112."], "first_starts_that_became_something_else_on_PET-MAD": {"SiBrCl* + Br*": 13, "SiBr* + Br* + Cl*": 5, "SiCl* + 2 Br*": 1}, "formation_energy_eV": {"reaction": "HCl(g) + SiH4(g) + 2 HBr(g) → SiBr2Cl* + 3.5 H2(g)", "rev-vdW-DF2": -3.6, "r²SCAN+rVV10": -3.66, "optB88-vdW": -3.69, "RPBE": -2.24, "range": "1.45 eV, 44% of their mean size (0.09 eV without RPBE)", "signs": "agree"}, "in_rev-vdW-DF2": {"bonded": "Cl to 1 Mo; Si to 1 Mo", "bonds_to_the_slab_Å": {"Cl1–Mo(s)": [2.63], "Si2–Mo(s)": [2.47]}, "own_bonds_Å": {"Cl1–Si2": 2.18, "Si2–Br3": 2.28, "Si2–Br4": 2.28}, "bader_charge_e": -0.41, "bader_charges_e": {"Cl1": -0.69, "Si2": 1.54, "Br3": -0.63, "Br4": -0.63}, "work_function_eV": {"clean": 4.92, "with_it": 5.25}, "d_band_centre_of_the_bonded_atoms_when_clean_eV": -0.32, "largest_move_of_a_slab_atom_Å": 0.21, "wavenumbers_cm-1": "7 36 48 72 76 129 134 160 214 378 380 404", "poses_and_their_eV_above_it_on_the_structures_mesh": [["Cl to 2 Mo; Si to 1 Si; Br to 2 Mo", -0.01], ["Cl to 1 Mo; Si to 1 Mo", 0.0], ["Si to 1 Mo; Br to 1 Mo", 0.0]], "structure_Å": "Cl1 0.00 0.00 1.81; Si2 1.36 1.69 1.56; Br3 0.25 3.26 2.79; Br4 3.06 1.05 2.93; Mo(s) -0.21 -0.12 -0.82; Mo(s) 1.70 1.95 -0.87"}, "run_times": ["a search for a fragment's poses with the learned potential PET-MAD (58 atoms): 263 s on 16 vCPUs (AMD EPYC).", "relaxations with a learned potential, and not DFT (58 atoms): 16 s on one shared H100.", "rev-vdW-DF2 relaxation of a slab, 6 runs (54 to 58 atoms): 20 to 97 s each on 16 vCPUs (AMD EPYC, Intel Xeon).", "rev-vdW-DF2 single point on a slab, with a search for lower electronic states, 4 runs (54 to 58 atoms): 14 to 489 s each on 16 vCPUs (AMD EPYC, Intel Xeon).", "r²SCAN+rVV10 single point on a slab, with a search for lower electronic states, 2 runs (54 to 58 atoms): 105 to 271 s each on 16 vCPUs (Intel Xeon).", "optB88-vdW single point on a slab, with a search for lower electronic states, 2 runs (54 to 58 atoms): 19 to 59 s each on 16 vCPUs (AMD EPYC, Intel Xeon).", "RPBE single point on a slab, with a search for lower electronic states, 2 runs (54 to 58 atoms): 16 to 30 s each on 16 vCPUs (AMD EPYC).", "rev-vdW-DF2 force constants of an adsorbate by finite differences in the DFT code (58 atoms): 501 s on 16 vCPUs (AMD EPYC)."]}